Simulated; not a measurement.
{"formula": "MnSbSe2I", "space_group": "C2/m", "property": "effective masses", "method": {"name": "r²SCAN+rVV10 without spin–orbit coupling or phonons, as the bare bands' conductivity masses, averaged over each edge's carriers at 300 K", "program": "The DFT code and BoltzTraP2 26.3.1", "known_error": "We have no test on magnets, whose masses depend strongly on the functional."}, "notes": ["The layers lie in the bc plane.", "By the lengths of its bonds it only just counts as layered, so the mass within its layers needn't be that of separate sheets.", "A carrier's mass is the harmonic mean over directions.", "The distance to the next band is the least at one k-point, among the states within 0.1 eV of the edge.", "The masses are averaged over magnetic domains.", "Spin–orbit coupling on its heavy atoms can change the masses markedly.", "The moments are held in their order, which a real crystal may have lost at 300 K. Another order, even of nearly the same energy, can halve or double a heavy mass.", "The remaining notes are on the crystal's structure and ground state.", "Without a U, the gap in r²SCAN+rVV10 of a compound with moments on an open d shell can be several times too narrow.", "With spin–orbit coupling a gap in r²SCAN+rVV10 is usually too narrow, so it needn't be nearer the real one than the gap without.", "r²SCAN+rVV10 can choose the wrong magnetic order, or give one to a crystal that really has none."], "caution": "The crystal's structure or ground state is in some doubt; see the notes after the results.", "structure": {"cell": {"a": 13.299, "b": 4.03, "c": 10.064, "beta": 91.69}, "sites": [["Mn", "2a", 0, 0, 0], ["Mn", "2c", 0, 0, 0.5], ["Sb", "4i", 0.2938, 0, 0.1849], ["Se", "4i", 0.072, 0, 0.7581], ["Se", "4i", 0.3626, 0, 0.9445], ["I", "4i", 0.3642, 0, 0.5745]], "relaxed_in": "r²SCAN+rVV10", "starting_structure": "a measured one from the Crystallography Open Database"}, "values": {"electron_mass_mₑ": 0.41, "electron_masses_by_direction_mₑ": {"along b": 0.18, "at 5° from [101]": 0.67, "at 11° from [10−1]": 2.9}, "electron_mass_within_layers_mₑ": 0.32, "electron_density_of_states_mass_mₑ": 1.2, "effective_density_of_conduction_states_at_300_K_per_cm3": 3.4e+19, "distance_to_the_next_conduction_band_of_its_spin_eV": 0.4, "hole_mass_mₑ": 0.95, "hole_masses_by_direction_mₑ": {"along b": 0.59, "normal to the bc plane": 0.74, "along c": 9.0}, "hole_mass_within_layers_mₑ": 1.1, "hole_density_of_states_mass_mₑ": 2.4, "effective_density_of_valence_states_at_300_K_per_cm3": 9.2e+19, "distance_to_the_next_valence_band_of_its_spin_eV": 0.02}, "ground_state": {"method": "r²SCAN+rVV10", "program": "dft", "energy_above_hull_meV_per_atom": 0, "magnetic_order": "antiferromagnetic"}, "notes_on_the_results": {"notes": ["The magnetic cell is twice as large as the crystal's primitive cell. That folds the bands, so the next band can be the same one, brought from another wavevector.", "The remaining notes are on the crystal's structure and ground state.", "The ground state's band edges weren't searched for again with spin–orbit coupling, so its gap with that may be too wide."]}, "run_times": {"this_property": ["r²SCAN+rVV10 single point with band energies, 7 runs (20 atoms, 96 k-points, spin-polarised): from 24 s (bands at 2 k-points) to 2.4 min (bands at 320 k-points) on 16 vCPUs (AMD EPYC), summing to 11 min.", "BoltzTraP2, band interpolation and Boltzmann transport (20 atoms, 12 bands, 802 irreducible k-points): 37 s on 4 vCPUs (AMD EPYC).", "Together these used 3.0 vCPU-hours."]}}